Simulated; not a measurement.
{"formula": "Sr2IrO5", "space_group": "Pnma", "property": "pair of antisites", "of": {"defect": "Ir and Sr on each other's sites", "ends_as": "another defect, in which an exchanged atom lies far from the site that it was given", "charge": 0}, "method": {"name": "r²SCAN supercell, relaxed in a fixed cell", "program": "dft", "known_error": "It wasn't checked against measurement; in our tests larger cells changed it by up to 0.52 eV, and may change it by more where the two atoms aren't neighbours or leave their sites."}, "notes": ["Two nearby atoms of unlike elements, from among Ir and Sr, were exchanged in an antiferromagnetic supercell of 128 atoms that repeats every 13.1 Å, and all atoms were relaxed in the fixed cell.", "Only the neutral defect was calculated, though in a crystal with a gap a charged one may cost less.", "An element's sites are numbered in the order in which the structure lists them.", "The values leave out spin–orbit coupling.", "The remaining notes are on the crystal's structure and ground state.", "With spin–orbit coupling a gap in r²SCAN is usually too narrow, so it needn't be nearer the real one than the gap without.", "The magnetic orders were compared without spin–orbit coupling, which is strong on Ir, and can change which is lowest.", "r²SCAN can choose the wrong magnetic order, or give one to a crystal that really has none."], "caution": "Some of these results are doubtful; see the notes after them.", "values": {"energy_to_exchange_two_nearby_atoms_eV": 5.4}, "structure": {"cell": {"a": 7.161, "b": 5.487, "c": 11.016}, "sites": [["Sr", "4c", 0.0199, 0.25, 0.2136], ["Sr", "4c", 0.3316, 0.25, 0.9184], ["Ir", "4c", 0.3205, 0.25, 0.5614], ["O", "4a", 0, 0, 0], ["O", "4c", 0.2139, 0.25, 0.3971], ["O", "4c", 0.4581, 0.25, 0.7069], ["O", "8d", 0.1623, 0.0014, 0.6127]], "relaxed_in": "r²SCAN", "starting_structure": "a calculated one from the Alexandria database"}, "ground_state": {"method": "r²SCAN", "program": "dft", "energy_above_hull_meV_per_atom": 2, "magnetic_order": "antiferromagnetic"}, "notes_on_the_results": {"notes": ["Another defect let the crystal relax to a form that is 4 meV per atom lower, so the crystal is unstable at 0 K.", "The cheapest pair is Ir–Sr2 (3.51 Å), whose exchange takes 5.40 eV.", "The exchanged Ir ends 1.2 Å from the site that it was given, so the energy is that of what the swap turns into, and not of a plain pair of antisites. The distances that shorten by 0.4 Å or more, to under 3.6 Å, are 1 Ir–Sr from 3.51 to 2.89 Å, 2 Ir–O from 2.75 to 1.87 Å, 1 Ir–O from 3.41 to 1.94 Å, 2 Ir–O from 2.55 to 1.98 Å, 1 Ir–Sr from 4.27 to 3.33 Å, 2 Ir–Sr from 4.07 to 3.36 Å and 18 more, which may include new bonds. In all, 1 Ir and 4 O move by 0.6 to 1.2 Å.", "The exchanged atoms' moments: Ir −0.6 μB, against −1.0 on its own site. Each is counted in a sphere whose size follows the atom's shortest bond, so part of a change can come from that. It has a net moment of 2.00 μB. The crystal's gap in r²SCAN is 0.78 eV, and the swap leaves no level deep in it, and no free electrons or holes. Its empty levels lie down to about 0.2 eV under the conduction band.", "The swap is set against the supercell relaxed without it, which lies 0.03 eV under the undistorted crystal. A learned potential (PET-OMat) finds the crystal itself ready to distort, as DFT does, so DFT started from the undistorted crystal. Other minima weren't looked for, and one may be lower. Also relaxed: Ir–Sr1 (3.41 Å), 0.07 eV higher; Ir–Sr2 (3.35 Å), 0.16 eV higher; Ir–Sr1 (3.35 Å), 2.24 eV higher; Ir–Sr2 (3.67 Å), 3.87 eV higher.", "The remaining notes are on the crystal's structure and ground state.", "The ground state's band edges weren't searched for again with spin–orbit coupling, so its gap with that may be too wide.", "Without a U, the gap in r²SCAN of a compound with moments on an open d shell can be several times too narrow."]}, "run_times": {"this_property": ["The learned potential PET-OMat, relaxations of a supercell with an antisite pair (128 atoms, 5 defect positions): 2.2 min on 16 vCPUs (AMD EPYC).", "r²SCAN relaxation in a fixed cell, 9 runs (128 atoms, 9 k-points, spin-polarised): from 4.4 min (6 steps) to 18 min (17 steps) on 16 vCPUs, summing to 95 min.", "r²SCAN single point, 11 runs (128 atoms, spin-polarised): from 3.0 min (9 k-points) to 12 min (3×3×3 k-mesh) on 16 vCPUs (Intel Xeon), summing to 54 min.", "r²SCAN single point, 2 runs (32 atoms, spin-polarised): 90 s (36 k-points) and 1.7 min (108 k-points) on 4 vCPUs (Intel Xeon 6975P-C).", "Together these used 40 vCPU-hours.", "Its runs, timed or not, include those on the perfect crystal."]}}